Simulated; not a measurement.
{"step": "SiH2Cl2* → SiHCl2* + H*", "covered_by": "Cl*, 14 in the cell, or 9.1 a nm²", "face": "NbSi₂(10-12)", "about": "Part of a network of reactions for the thermal atomic layer deposition of NbSi2 on itself. The slab was cut from the crystal at rev-vdW-DF2's lattice (a = 4.810, c = 6.607 Å), and is 7.6 Å thick, with its lowest 52% of atoms held and Si outermost. In rev-vdW-DF2 it had the lowest surface energy, by only 1 to 3%, of 24 endings of 6 low-index faces that aren't polar, each in its smallest cell, at chemical potentials midway between those of the film's equilibria with its two neighbouring solids. In rev-vdW-DF2's tests of this slab with Cl, CO and an adatom, a finer k-mesh than the energies' moved an energy of adsorption by up to 0.006 eV (0.5%), a wider cell (where the site was the same) by 0.01 eV (1.0%), and more held layers by 0.03 eV (2.5%), where the percentages are of those energies' mean size.", "method": "Plane-wave PAW DFT in our DFT code. rev-vdW-DF2 made the structures and vibrations, from starts that learned potentials proposed, and r²SCAN+rVV10, optB88-vdW and RPBE are single points on those structures. optB88-vdW is close kin to rev-vdW-DF2, so their agreement shows little. RPBE has no dispersion, so it binds large fragments too weakly, to the slab and to each other. A star marks what is adsorbed. Energies are electronic, with no zero-point energy unless they say so. PET-MAD ran with D3 dispersion. The slab is Nb27Si60, with its lowest 45 atoms held, in a cell of 1.53 nm² by 25 Å, with a dipole correction. Its k-mesh is 2×2 shifted for structures and 3×3 shifted for energies, which are extrapolated from a Gaussian smearing of 0.2 eV. Each energy had a search for lower electronic states. rev-vdW-DF2's also tested for a magnet, and the other methods have spin only where it found one. In a bond or a structure the slab's atoms are marked (s) and the layer's (l), and z is from the slab's highest atom under the layer alone. Atoms count as bonded within 1.22 times the sum of their covalent radii plus 0.1 Å, and hollows of different stacking aren't told apart. Wavenumbers are with the slab held still, so by the reduced mass the stretch of a bond to one of its atoms is too low, by up to about half where that atom is much the lighter. The layer is held still too, so the stretch of a heavy atom's bond to one of its light atoms can be several times too low. The layer's copies are spectators, and whatever the equation names is added to them. Every structure has that same count, which stay whole on the slab but are arranged anew, and its energy is taken against the layer alone, as its own search arranged it, which needn't be the lowest way. What is added can squeeze the spectators into the rest of a small cell, which can cost more than on a wide face at this coverage. Only a metal atom that is added, bare or in a complex, may bond to spectators, and not if one of its ligands is their like. Any other bond to one counts as another species, and so as another step. Whether such a layer would form, or last at a process's temperature, isn't tested here. Each reactant and product is at its lowest found, in a cell of its own with the whole layer. But SiH2Cl2* was sought by landing the free molecule, so a lower form may lie behind a barrier. A path may pass through such a form, and the values still count from the given one.", "the_layer_alone_in_rev-vdW-DF2": {"copies_by_their_bonds": {"Cl to 1 Nb and 1 Si": 9, "Cl to 1 Si": 4, "Cl to 2 Nb": 1}, "it_rebuilds_the_face": "It moves atoms of the slab by up to about 1.6 Å."}, "search": "The learned potential PET-MAD began 18 scans and 40 guesses with the bonds half made, tried tops in 112 further arrangements of the spectators, and refined the lowest. DFT tried 2 of its lowest paths, and a lower one may exist. Moves between sites, of the spectators too, are taken to be faster than the step.", "known_errors": ["Against 15 barriers of small molecules on Ru, Rh, Ir and NiAl, derived from measurements (three are those of functionals that match molecular beams, one of them RPBE), the mean absolute error was 0.41 eV (46% of the mean size) in rev-vdW-DF2, 0.50 (55%) in r²SCAN+rVV10, 0.35 (39%) in optB88-vdW and 0.16 (18%) in RPBE. On average rev-vdW-DF2 put the 7 from the gas 0.56 eV (77%) too low, the 5 splittings on the surface 0.29 eV (31%) too low and the 3 recombinations 0.28 eV (22%) too high. In rev-vdW-DF2, 29 differences between them of over 0.2 eV (0.87 on average) were 58% off, and 86% had the right sign. So rev-vdW-DF2 missed our pass mark (0.2 eV and 25%, with differences under 50% off and 85% right in sign). RPBE met it. Trends between faces are barely tested. No measured case had a halogen, a precursor or a large ligand, or was on Mo or a silicide.", "That check is of clean faces. Among spectators only two values were checked, water's binding among O on Ru and CO's barrier to burning among O on Rh (with 0.44 of a layer, against the measured 0.5), and the mean absolute error was 0.18 eV (20% of the mean size) in rev-vdW-DF2, 0.33 (37%) in r²SCAN+rVV10, 0.18 (21%) in optB88-vdW and 0.27 (30%) in RPBE. These are too few for a pass.", "A lower arrangement may exist. A fragment that is no step's reactant has seldom had such a start.", "Of 161 random states and tops on covered faces, a search twice as long from another seed found one lower by over 0.1 eV for 29 (18%), by 1.12 eV at most, and only a higher one for 25. It found one for 1 of the 2 that had none.", "In 14 random cases with no spin in the narrower cells, VASP's r²SCAN+rVV10 gave the saddles' heights over their two ends within 0.008 eV of this program's on average (1.0% of their mean size), and 0.04 eV at worst."], "outcome": "On the lowest proposed path DFT found no saddle, and its start relaxed straight to the products. The top is no stationary point: DFT relaxed it with its reacting coordinates held where PET-MAD's path was highest, and with springs on any other bond within the adsorbate that was about to part.", "top_above_the_reactants_eV": {"covered": {"rev-vdW-DF2": 1.34, "r²SCAN+rVV10": 1.58, "optB88-vdW": 1.52, "RPBE": 2.26, "range": "0.92 eV, 55% of their mean size (0.24 eV without RPBE)"}, "clean": {"rev-vdW-DF2": 0.02, "r²SCAN+rVV10": 0.03, "optB88-vdW": 0.04, "RPBE": 0.03}}, "top_above_the_free_molecule_eV": {"covered": {"r²SCAN+rVV10": 1.21, "optB88-vdW": 1.04, "RPBE": 2.44, "signs": "agree"}, "clean": {"rev-vdW-DF2": -0.92, "r²SCAN+rVV10": -0.9, "optB88-vdW": -0.75, "RPBE": 0.01}}, "top_above_the_products_eV": {"covered": {"rev-vdW-DF2": 1.26, "r²SCAN+rVV10": 1.47, "optB88-vdW": 1.43, "RPBE": 1.58, "range": "0.32 eV, 22% of their mean size (0.21 eV without RPBE)"}, "clean": {"rev-vdW-DF2": 0.43, "r²SCAN+rVV10": 0.55, "optB88-vdW": 0.53, "RPBE": 0.46}}, "reaction_energy_eV": {"covered": {"rev-vdW-DF2": 0.07, "r²SCAN+rVV10": 0.11, "optB88-vdW": 0.09, "RPBE": 0.68, "range": "0.61 eV, 257% of their mean size (0.04 eV without RPBE)", "signs": "agree"}, "clean": {"rev-vdW-DF2": -0.41, "r²SCAN+rVV10": -0.52, "optB88-vdW": -0.5, "RPBE": -0.42}}, "rates": {"about": "By transition-state theory, at kT/h over the highest in free energy of the top and the two sides, with no tunnelling, diffusion or count of equivalent paths. Where two fragments meet, a constant is per site, and is to be multiplied by both coverages. The adsorbate's atoms vibrate harmonically on a rigid slab, with imaginary modes and those under 50 cm⁻¹ raised to that, which understates the entropy of what is loosely bound. They leave out the layer's own vibrations and the entropy of its arrangements.", "°C": [200, 300, 400], "forward": {"rev-vdW-DF2_zero_point_change_to_the_top_eV": -0.05, "rev-vdW-DF2_prefactor_over_the_top_at_300_°C_per_s": "3.2e+10", "log10_rate_constant_per_s": {"rev-vdW-DF2": [-3.2, -0.8, 0.8], "r²SCAN+rVV10": [-5.8, -3.0, -1.0], "optB88-vdW": [-5.1, -2.4, -0.5], "RPBE": [-13.0, -8.9, -6.1], "range": [9.8, 8.1, 6.9], "range_without_RPBE": [2.6, 2.2, 1.8]}}, "backward": {"rev-vdW-DF2_zero_point_change_to_the_top_eV": -0.01, "rev-vdW-DF2_prefactor_over_the_top_at_300_°C_per_s": "6.3e+11", "log10_rate_constant_per_s": {"rev-vdW-DF2": [-1.5, 0.8, 2.4], "r²SCAN+rVV10": [-3.7, -1.0, 0.9], "optB88-vdW": [-3.3, -0.7, 1.2], "RPBE": [-4.9, -2.0, 0.1], "range": [3.4, 2.8, 2.3], "range_without_RPBE": [2.2, 1.8, 1.5]}}, "from_the_gas": {"about": "Of an ideal gas that is trapped at every collision, and then either leaves or takes this step, on 15 sites a nm². It assumes a free way to where the path begins, which may be a ready hole in the layer, so the real chance may be orders of magnitude lower.", "collisions_per_site_and_s_at_10_Pa": [8000.0, 7300.0, 6700.0], "log10_chance_per_collision_if_the_way_in_is_free": {"rev-vdW-DF2": [-15.7, -13.8, -12.4], "r²SCAN+rVV10": [-18.2, -15.8, -14.1], "optB88-vdW": [-16.3, -14.3, -12.8], "RPBE": [-31.3, -26.6, -23.3], "range": [15.6, 12.8, 10.9], "range_without_RPBE": [2.5, 2.0, 1.7]}}}, "in_rev-vdW-DF2": {"apart": {"SiH2Cl2*": "it lies clear of the slab", "SiHCl2*": "Si to 1 Si", "H*": "H to 1 Nb and 1 Si"}, "along_the_path": {"top": {"eV_against_the_top_on_the_structures_mesh": 0.0, "parting_Si2–H4_Å": 2.4, "bonded": "Si to 2 Nb and 1 Si; H to 1 Nb; H to 1 Nb and 1 Si"}, "after": {"eV_against_the_top_on_the_structures_mesh": -0.16, "parting_Si2–H4_Å": 2.29, "bonded": "Si to 2 Nb and 1 Si; H to 1 Nb; H to 1 Nb and 1 Si; Cl to 1 Si"}}, "at_the_top": {"bonds_to_the_slab_Å": {"Si2–Si(s)": [2.53], "Si2–Nb(s)": [2.98, 3.09], "H3–Nb(s)": [1.97], "H4–Si(s)": [1.77], "H4–Nb(s)": [1.88]}, "own_bonds_Å": {"Cl1–Si2": 2.07, "Si2–H3": 1.59, "Si2–Cl5": 2.11}, "bader_charge_e": -0.72, "bader_charges_e": {"Cl1": -0.69, "Si2": 1.74, "H3": -0.6, "H4": -0.48, "Cl5": -0.69}, "work_function_eV": {"the_layer_alone": 5.3, "with_it": 5.49}, "wavenumbers_cm-1": "55 95 99 106 121 218 259 445 490 607 704 864 1105 1488 1610", "to_the_nearest_spectators_Å": ["H3–Cl(l) 2.48", "H4–Cl(l) 2.92", "Si2–Cl(l) 3.09"], "structure_Å": "Cl1 0.00 0.00 2.23; Si2 -0.30 -1.46 0.79; H3 1.11 -2.13 0.49; H4 1.14 0.26 -0.10; Cl5 -1.03 -2.89 2.15; Nb(s) 0.27 0.02 -1.75; Nb(s) 1.51 -2.80 -1.32; Si(s) -2.16 -1.00 -0.86; Si(s) 2.64 -0.58 -0.50; Cl(l) 2.63 -4.08 0.64; Cl(l) 3.43 1.99 0.40; Cl(l) -3.29 -0.72 0.97"}}, "notes": ["SiH2Cl2* is bound differently on the clean face (Si to 2 Nb and 1 Si; H to 1 Nb (×2)), so the two faces' values are of unlike states.", "In RPBE the reactant lies above the free molecule at this structure, so barriers and rates from that state mean little there."], "doubts": ["The barrier to getting through the layer from the gas has no estimate here, and may be what limits this step.", "Some of these results are doubtful; see the notes after them."], "notes_on_the_results": {"doubts": ["SiH2Cl2*, with the layer, moves an atom of the slab by about 1.69 Å, so it doesn't simply lie on the face as that was cut.", "In rev-vdW-DF2 1 of 5 starts of SiH2Cl2* didn't stay as they were. The lowest of those became SiHCl2* + H*, 1.15 eV above the given state, which may be short-lived.", "On PET-MAD 20 of 112 starts of SiH2Cl2* broke up, so it may split where it reaches the slab, as most of those starts put it in a ready hole in the layer. Its state is only the lowest that stayed whole.", "In rev-vdW-DF2 1 of 3 starts of SiH2Cl2* on the clean face didn't stay as they were. The lowest of those became SiHCl2* + H*, 0.22 eV above the given state, which may be short-lived.", "SiHCl2*, with the layer, moves an atom of the slab by about 1.54 Å, so it doesn't simply lie on the face as that was cut.", "H*, with the layer, moves an atom of the slab by about 1.73 Å, so it doesn't simply lie on the face as that was cut.", "The top, with the layer, moves an atom of the slab by about 1.76 Å, so it doesn't simply lie on the face as that was cut."]}, "run_times": ["a search for a fragment's layers with the learned potential PET-MAD (107 atoms): 3,596 s on 16 vCPUs (AMD EPYC).", "anneals by molecular dynamics, and relaxations with a learned potential, and not DFT (101 atoms): 86 s on one shared H100.", "relaxations with a learned potential, and not DFT (101 atoms): 1 s on one shared H100.", "rev-vdW-DF2 relaxation of a slab in our DFT code, 5 runs (101 atoms): 80 to 131 s each on 16 vCPUs (AMD EPYC).", "rev-vdW-DF2 single point on a slab in our DFT code, with a search for lower electronic states, 6 runs (101 to 106 atoms): 32 to 266 s each on 16 vCPUs (AMD EPYC, Intel Xeon).", "a search for a fragment's poses with the learned potential PET-MAD (92 atoms): 770 s on 16 vCPUs (AMD EPYC).", "a search for a step's saddles with the learned potential PET-MAD, 2 runs (92 to 106 atoms): 574 to 1,900 s each on 16 vCPUs (AMD EPYC).", "a search for a fragment's poses among spectators with the learned potential PET-MAD (106 atoms): 2,393 s on 16 vCPUs (Intel Xeon).", "rev-vdW-DF2 search for a saddle and its ends in our DFT code, with the learned potential PET-MAD choosing the steps (106 atoms): 2,176 s on 16 vCPUs (Intel Xeon).", "r²SCAN+rVV10 single point on a slab in our DFT code, with a search for lower electronic states, 3 runs (101 to 106 atoms): 127 to 417 s each on 16 vCPUs (AMD EPYC, Intel Xeon).", "optB88-vdW single point on a slab in our DFT code, with a search for lower electronic states, 3 runs (101 to 106 atoms): 52 to 126 s each on 16 vCPUs (AMD EPYC, Intel Xeon).", "RPBE single point on a slab in our DFT code, with a search for lower electronic states, 3 runs (101 to 106 atoms): 27 to 59 s each on 16 vCPUs (AMD EPYC, Intel Xeon).", "rev-vdW-DF2 force constants of an adsorbate by finite differences in our DFT code (106 atoms): 569 s on 16 vCPUs (AMD EPYC)."]}